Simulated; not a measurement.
{"formula": "AgCuCdSiSe4", "space_group": "I-4", "property": "point defect", "of": {"defect": "Pm on Cd's site"}, "method": {"name": "DD-RSH-CAM supercell at one k-point, with the atoms held where r²SCAN left them after a search in PBEsol, and corrected for its size, with the 4f electrons of Pm held in the core, as many as Pm³⁺ has", "program": "VASP 6.6.1, with our DFT code for the band gap and the permittivities, and pydefect 0.10.1 for the correction", "known_error": "This sort of defect wasn't checked systematically, but donors' levels deeper than 0.1 eV were 0.4 eV from measured ones on average, and anion vacancies' 0.2 eV; any level at which the 4f shell of Pm gains or loses an electron is missing, and so is any charge that needs one."}, "notes": ["Charges from +1 to −1 were calculated, in a supercell of 48 atoms whose images lie 10.8 Å apart. There, at one mean-value k-point, away from Γ, VASP relaxed eleven defect structures with PBEsol, and then, with r²SCAN, the best at each charge that the defect held. A relaxation stops, often at its first step in the second functional, once it is predicted to gain under 4 meV more in the first or 8 meV in the second, and that gain is counted. One that runs out of steps may have up to 50 meV left. The size correction (after Kumagai and Oba) uses a static permittivity of 10.1 to 11.6 by axis.", "Only the nearest neighbours are listed, so longer bonds may be left out.", "A shallow level's depth isn't the hybrid's own, since the model takes its mass and permittivity from the study in r²SCAN.", "The remaining notes are on the crystal's structure and ground state.", "r²SCAN puts Cu's and Ag's filled d levels too high, so such a compound's gap is typically 0.6 to 1.1 eV too narrow, and can close."], "values": {"host_band_gap_eV": 1.86, "stable_charges": [1, 0], "transition_levels": [{"charges": "+1/0", "above_valence_band_eV": 1.84, "below_conduction_band_eV": 0.01, "kind": "shallow donor"}]}, "structure": {"cell": {"a": 5.832, "c": 11.269}, "sites": [["Ag", "2a", 0, 0, 0], ["Cu", "2b", 0, 0, 0.5], ["Cd", "2c", 0, 0.5, 0.25], ["Si", "2d", 0, 0.5, 0.75], ["Se", "8g", 0.2054, 0.2622, 0.6265]], "relaxed_in": "r²SCAN", "starting_structure": "a calculated one from the Open Quantum Materials Database"}, "ground_state": {"method": "r²SCAN", "program": "our DFT code", "energy_above_hull_meV_per_atom": 12, "magnetic_order": "none"}, "notes_on_the_results": {"notes": ["VASP then ran DD-RSH-CAM on three of the defect's structures and on the perfect cell, with the atoms held. Those are the states that were stable in r²SCAN or might become so, and the hybrid hasn't tested any other charge. The valence-band top is the perfect cell's highest level, moved by r²SCAN's step from its k-point to the true top, and the gap of 1.9 eV is DD-RSH-CAM's by our DFT code. DD-RSH-CAM's share of exact exchange falls from 100% at short range to 12% at long range, which is the inverse of the crystal's electronic permittivity, and is half way between at 0.4 Å. In our tests DD-RSH-CAM gives Cu₂O its measured gap, but makes those of CuCl, CuBr and CuI 0.5 to 0.8 eV too wide.", "As the Fermi level rises through the gap, the defect's charge goes from +1 to 0. (+1/0) is shallow: no deeper state of its electron was found, and a hydrogen-like model with a calculated band mass of 0.13 free-electron masses binds it by roughly 0.014 eV. No negative state was found to be stable in the gap (though the crossing (+1/−1) lies only 0.35 eV inside the conduction band).", "Counting from the valence-band top, the study from r²SCAN's energies, in HSE06's gap of 1.4 eV, has (+1/0) shallow, about 0.014 eV from the conduction-band bottom by a hydrogen-like model.", "At a charge of +1, it has 4 Se at 2.84 Å, where Cd had 4 Se at 2.69 Å.", "The 4f electrons of Pm are held in the core, so any band edge, level or trapping that they would bring is left out. At a charge of −1 the extra electrons spread widely from each of the search's usual starting structures that settled in PBEsol, whose conduction band lies too low. So three distorted starting structures were relaxed again at a k-point where that band lies 0.46 eV higher. The lowest structure that kept those electrons localised was relaxed in r²SCAN at the usual k-point, and kept them there too."]}, "run_times": {"this_property": ["Our DFT code, r²SCAN DFPT permittivity and Born charges with their ground state (8 atoms, 200 k-points, further k-points of its own for the field's response): 57 s on 16 vCPUs (AMD EPYC).", "Our DFT code, RPA@r²SCAN dielectric matrix at one q-point with its ground state (8 atoms, 4 k-points, 799 empty bands, 150 eV screening cutoff): 18 s on 16 vCPUs (AMD EPYC).", "Our DFT code, DD-RSH-CAM single point (8 atoms, 75 k-points): 52 s on 16 vCPUs (AMD EPYC).", "Our DFT code, DD-RSH-CAM's screened stand-in single point with band energies (8 atoms, 75 k-points, bands at 1 k-point): 70 s on 16 vCPUs (AMD EPYC).", "Our DFT code, r²SCAN single point (8 atoms, 4×4×4 k-mesh): 8 s on 4 vCPUs (AMD EPYC).", "Our DFT code, HSE06 single point with band energies (8 atoms, 75 k-points, bands at 1 k-point): 58 s on 16 vCPUs (AMD EPYC).", "Our DFT code, r²SCAN single point with band energies (8 atoms, 5×5×5 k-mesh, bands at 4 k-points): 15 s on 4 vCPUs (AMD EPYC).", "Our DFT code, r²SCAN DFPT Γ-point phonons, permittivity and Born charges with their ground state (8 atoms, 200 k-points, further k-points of its own for the field's response): 75 s on 16 vCPUs (AMD EPYC).", "pydefect, finite-size charge corrections, 15 runs: 2 to 3 s each on 4 vCPUs (AMD EPYC), summing to 38 s.", "Its runs, timed or not, include those on the perfect crystal, and the semilocal search for the defect's structures."]}}